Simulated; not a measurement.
{"material": "amorphous Sb₂₅Ge₇Se₆₈", "nominal_atomic_percent": {"Ge": 7.0, "Sb": 25.0, "Se": 68.0}, "how_its_cells_were_made": "A learned potential (a NEP) cooled 6 melts of about 100 atoms (starting temperature 1200 K) at 0.7 K/ps, under 0.3 GPa, and another, PET-MAD, annealed them. VASP, in r²SCAN+rVV10 without spin, then relaxed each glass's atoms and volume at 0 K. The melts were cooled under a load, which was chosen to bring six trial glasses near their measured densities. So fast a quench leaves more disorder than a real glass has, and the composition may really crystallise or unmix.", "cell": "Number 2 of 6. One cell's values scatter about the glass's.", "atoms_in_the_cell": {"Ge": 7, "Sb": 26, "Se": 70}, "structure": {"method": "A learned potential's quench, last relaxed in r²SCAN+rVV10 by our DFT code.", "cubic_cell_side_angstrom": 14.664, "positions_angstrom": {"Ge": [[9.54, 5.95, 12.75], [11.42, 9.58, 3.1], [2.28, 2.82, 6.75], [0.53, 12.78, 0.19], [4.13, 6.22, 2.49], [0.17, 11.94, 6.57], [12.79, 2.72, 1.22]], "Sb": [[13.63, 9.87, 14.63], [6.74, 7.78, 13.59], [13.42, 9.07, 7.74], [11.07, 6.37, 6.02], [11.5, 3.03, 12.63], [9.68, 12.23, 4.82], [4.72, 10.29, 7.18], [1.33, 3.52, 3.53], [10.33, 3.53, 8.75], [0.85, 10.53, 11.22], [5.47, 6.62, 6.27], [3.64, 7.77, 10.37], [3.92, 14.56, 14.45], [4.63, 4.07, 9.55], [13.1, 6.06, 9.77], [5.11, 3.86, 0.21], [10.2, 1.36, 3.32], [7.72, 0.97, 13.82], [2.87, 13.9, 6.22], [13.26, 0.22, 8.15], [12.19, 6.68, 1.21], [4.96, 9.94, 1.49], [1.2, 4.07, 14.04], [11.82, 13.65, 11.08], [6.68, 12.98, 10.22], [7.77, 8.37, 9.14]], "Se": [[10.4, 14.62, 5.47], [7.39, 9.65, 0.64], [11.06, 3.27, 6.16], [2.27, 5.89, 3.97], [10.33, 6.21, 8.61], [12.77, 1.1, 2.91], [6.23, 1.64, 7.3], [3.53, 2.1, 4.76], [11.95, 11.8, 3.62], [7.54, 0.8, 10.29], [0.96, 5.67, 10.95], [2.13, 12.82, 13.17], [5.28, 12.43, 13.73], [12.86, 7.81, 3.62], [10.95, 0.42, 13.02], [14.09, 2.1, 13.98], [11.12, 9.35, 0.67], [5.52, 11.71, 3.38], [14.16, 0.05, 10.56], [0.14, 3.29, 5.88], [2.83, 2.8, 1.02], [11.87, 6.07, 12.92], [2.8, 9.24, 12.38], [9.07, 3.92, 11.6], [9.31, 9.04, 4.08], [8.74, 11.67, 11.13], [0.75, 10.81, 1.55], [11.91, 9.82, 10.79], [0.95, 8.96, 9.16], [10.61, 3.28, 0.5], [6.55, 5.6, 8.45], [10.8, 0.36, 9.04], [10.4, 8.96, 6.21], [0.51, 13.67, 5.04], [5.74, 9.49, 10.35], [8.7, 3.7, 5.96], [13.56, 8.91, 12.08], [13.88, 4.64, 2.11], [3.75, 6.38, 0.19], [5.14, 8.13, 3.41], [8.2, 5.89, 0.06], [8.18, 12.98, 2.81], [6.91, 8.91, 6.49], [7.59, 12.58, 7.79], [13.01, 12.42, 13.96], [14.53, 7.45, 0.44], [3.06, 13.73, 2.14], [2.15, 12.07, 7.97], [3.09, 4.91, 7.56], [12.84, 12.29, 7.77], [9.76, 14.17, 1.55], [6.08, 1.22, 1.13], [8.62, 5.83, 4.94], [8.82, 8.09, 11.96], [5.8, 4.52, 2.62], [1.75, 3.54, 10.34], [7.6, 13.01, 13.7], [5.92, 1.46, 11.91], [3.72, 11.22, 4.82], [0.92, 14.62, 1.65], [9.34, 10.6, 9.06], [3.41, 8.09, 6.99], [5.91, 14.0, 6.77], [2.26, 1.02, 8.22], [4.61, 5.68, 11.63], [13.91, 6.52, 7.26], [0.05, 9.81, 5.59], [12.83, 3.49, 9.64], [5.9, 2.6, 5.19], [2.49, 2.54, 12.38]]}}, "density": {"method": "The volume that VASP's r²SCAN+rVV10 gave after the learned potential's quench.", "known_error": "It was about 4% under the measured density in 32 chalcogenide glasses and films.", "g_per_cm3": 4.85}, "thermal_conductivity": {"method": "Calculated by the harmonic theory of Allen and Feldman, in r²SCAN+rVV10 without spin, by our plane-wave PAW DFT code. That relaxed the cell's atoms again at its volume, to 0.003 eV/Å, and found its force constants by perturbation theory, at 300 eV and Γ. They were interpolated to 4×4×4 wavevectors, with the long-ranged forces of the Born charges. A mode's diffusivity sums its couplings to the others by the heat flux, and we gave that sum's delta function a Gaussian's standard deviation of 0.34 meV, which is four spacings of the lower half of the modes. The modes have Bose–Einstein statistics, and the structure is frozen at every temperature. Anharmonicity, the long free paths of sound waves, any electrons' heat and a film's interfaces are left out.", "known_error": "It usually reads low, and it failed its check on changes. For about 35 chalcogenide glasses and films at room temperature, it gave a median of about 0.75 of the measured value, and 0.6 to 1.15 for eight in ten. Most bulk selenides read about 0.7, as did Ge₂Sb₂Te₅, the best-measured film, while one laboratory's films and two Te-rich glasses mostly read high. It followed the changes among bulk Ge–Ga–Se glasses, but among like tellurides it did worse than assuming none. Other temperatures are unchecked, and many such glasses soften or crystallise below 600 K.", "at_300_k_w_per_m_k": 0.156, "along_x_y_and_z_at_300_k_w_per_m_k": [0.142, 0.176, 0.15], "by_temperature_w_per_m_k": {"100 K": 0.141, "150 K": 0.15, "200 K": 0.153, "250 K": 0.155, "300 K": 0.156, "400 K": 0.157, "500 K": 0.157, "600 K": 0.158}}, "dielectric_response": {"method": "Perturbation theory in r²SCAN+rVV10 by our DFT code, on one shifted k-point, with the ions' part from the harmonic modes at Γ. One soft mode can dominate that part in a cell.", "known_error": "These weren't checked against measurements, and defect levels in a quenched cell's gap can inflate them. In 99 chalcogenide cells the electronic constant was a median 6% above that of a method in VASP, and the static one 9%. In this cell, the program warned that the k-points may be too few for this response.", "electronic_dielectric_constant": 9.64, "static_dielectric_constant": 20.9, "mean_born_charges_e": {"Ge": 2.48, "Sb": 3.24, "Se": -1.45}}, "run_times": ["r²SCAN+rVV10 relaxation, perturbation theory with a field and Allen–Feldman sums in our DFT code (103 atoms): 1,124 s on 16 vCPUs (AMD EPYC)."]}